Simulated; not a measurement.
{"formula": "LaRu4Sb12", "space_group": "Im-3", "property": "relaxed structure and ground state", "method": {"name": "r²SCAN+D3", "program": "dft", "in_general": "The crystal is relaxed with density functional theory in a plane-wave PAW code, using r²SCAN+D3, with spin. That is r²SCAN, a meta-GGA functional, with the D3(BJ) correction for dispersion forces. DFT starts from a learned potential's guess (PET-MAD or PET-OMat) where that lies near the starting structure, and from the starting structure too where the guess goes far. A few collinear magnetic orders are tried wherever a moment survives, and the relaxation keeps the starting symmetry unless such an order lowers it. All this is at 0 K, for perfectly ordered crystals, without zero-point energy, spin–orbit coupling or a Hubbard U. D3 adds an attraction between pairs of atoms, whose strength goes by their elements and their numbers of neighbours. It is used with Becke–Johnson damping and without its three-body term. D4 has one, but its pair terms differ too, since they depend on charges and have other fitted numbers. In the binding between layers, chains or molecules, that difference outweighed the triples in about half of 38 crystals that we compared. For some elements the pairs' strength can change abruptly with the number of neighbours, which put steps of up to 75 meV per atom in the energies of their measured crystals as we scaled the cells. Such steps turned up with Cr, Mn, Fe, Co, Ni, Ge, Mo, Tc, Ru, Pd, In, Sn, W, Re, Tl and Pb, though seldom with some of them."}, "notes": ["The dispersion term of r²SCAN+D3 can change abruptly with an atom's number of neighbours. As we scaled measured crystals' cells, this put steps of up to 7 meV per atom in the energies of some with Ru. We didn't check this crystal or its elements' references for such a step. One could make its cell and energy wrong."], "structure": {"cell": {"a": 9.286}, "sites": [["La", "2a", 0, 0, 0], ["Ru", "8c", 0.25, 0.25, 0.25], ["Sb", "24g", 0, 0.158, 0.3416]], "relaxed_in": "r²SCAN+D3", "starting_structure": "a calculated one from the Materials Project", "before_relaxation": {"space_group": "Im-3", "cell": {"a": 9.337}, "sites": [["La", "2a", 0, 0, 0], ["Ru", "8c", 0.25, 0.25, 0.25], ["Sb", "24g", 0, 0.1586, 0.3412]]}}, "values": {"volume_Å3_per_atom": 23.55, "density_g_per_cm3": 8.31, "formation_energy_eV_per_atom": -0.434, "band_gap_eV": 0.0, "magnetic_order": "none"}, "notes_on_the_results": {"notes": ["Relaxed LaRu₄Sb₁₂: space group Im-3, 17 atoms in the primitive cell, 23.55 Å³ per atom, 8.31 g/cm³", "Neighbours: La has 12 Sb at 3.49 Å [distorted icosahedron]. Ru has 6 Sb at 2.62 Å [octahedron, angles 84 to 96°]. Sb has 2 Ru at 2.62 Å (125° apart), 2 Sb at 2.94 Å and 1 La at 3.49 Å.", "Formation energy: −0.434 eV per atom, from double hcp La (space group P6_3/mmc), hcp Ru (space group P6_3/mmc) and rhombohedral Sb (space group R-3m).", "Magnetism: no moments survive from a start with parallel spins.", "Band gap (r²SCAN+D3): none, so it is a metal. Its Fermi level lies about 0.8 eV below a gap of about 0.4 eV, with 1 hole between them for every 17 atoms. The density of states at the Fermi level, averaged over about 0.1 eV, is 0.47 per eV per atom."]}, "run_times": {"this_calculation": ["r²SCAN+D3 single point, 4 runs (17 atoms): from 14 s (5×5×5 k-mesh, light settings) to 26 s (3×3×3 k-mesh, spin-polarised) on 4 vCPUs (Intel Xeon), summing to 86 s.", "r²SCAN+D3 relaxation (17 atoms, 5×5×5 k-mesh, 5 steps): 15 s on 16 vCPUs (AMD EPYC).", "r²SCAN+D3 single point with band energies (17 atoms, 5×5×5 k-mesh, bands at 35 k-points): 13 s on 16 vCPUs (Intel Xeon).", "s-dftd3, D3 dispersion energies at several volumes (17 atoms): 2 s on 4 vCPUs (AMD EPYC).", "Together these used 13 vCPU-minutes."]}}